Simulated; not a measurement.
{"formula": "Cu2HfSe3", "space_group": "C2/m", "property": "point defect", "of": {"defect": "Hf on Cu's site", "site": ["Cu", "4i", 0.045, 0, 0.1596]}, "method": {"name": "r²SCAN supercell at one k-point, searched from several starting structures in PBEsol, corrected for its size, and set against HSE06's band edges", "program": "VASP 6.6.1, with our DFT code for the band edges and the permittivity, and pydefect 0.10.1 for the correction"}, "notes": ["Where Hf has a partly filled d or f shell, its levels are less sure, since r²SCAN misplaces such a shell.", "The remaining notes are on the crystal's structure and ground state.", "r²SCAN puts Cu's and Ag's filled d levels too high, so such a compound's gap is typically 0.6 to 1.1 eV too narrow, and can close."], "caution": "Some of these results are doubtful; see the notes after them.", "structure": {"cell": {"a": 19.151, "b": 3.855, "c": 6.842, "beta": 96.83}, "sites": [["Cu", "4i", 0.045, 0, 0.1596], ["Cu", "4i", 0.2906, 0, 0.5587], ["Hf", "4i", 0.3524, 0, 0.9525], ["Se", "4i", 0.0848, 0, 0.8328], ["Se", "4i", 0.2459, 0, 0.2153], ["Se", "4i", 0.4161, 0, 0.6451]], "relaxed_in": "r²SCAN", "starting_structure": "a calculated one, made by putting other elements into a structure from the Materials Project or the Crystallography Open Database and relaxing it with the learned potential PET-OMat"}, "values": {"host_band_gap_eV": 1.27, "stable_charges": [3, 2, 1, 0], "further_charges_may_be_stable": true, "transition_levels": [{"charges": "+3/+2", "above_valence_band_eV": 0.5, "below_conduction_band_eV": 0.77, "kind": "electron localised at the defect"}, {"charges": "+2/+1", "above_valence_band_eV": null, "below_conduction_band_eV": null}, {"charges": "+1/0", "above_valence_band_eV": null, "below_conduction_band_eV": null}], "formation_energy_with_fermi_level_at_valence_band_top_eV": {"+3": 1.48, "+2": 1.99, "+1": 2.8, "0": null}, "formation_energy_with_fermi_level_in_mid_gap_eV": 3.25, "growth_for_these_energies": {"favours_the_defect": "most", "chemical_potentials_from_elements_at_0_K_eV": {"Hf": -3.7, "Cu": 0.0}, "in_equilibrium_with": ["elemental Cu", "solid HfSe₂ from the Materials Project"]}, "opposite_growth": {"chemical_potentials_from_elements_at_0_K_eV": {"Hf": -3.72, "Cu": 0.0}, "in_equilibrium_with": ["solid Cu₃Se₂ from the Materials Project", "solid HfSe₂ from the Materials Project"], "adds_to_formation_energy_eV": 0.01}, "unpaired_electrons": {"+3": 0, "+2": 1, "+1": 2}, "capture_of_a_carrier": {"charge_before": 2, "captures": "hole", "zero_phonon_line_eV": 0.5, "relaxation_energy_eV": 0.36, "mean_phonon_energy_meV": 16, "huang_rhys_factor": 22.0, "classical_barrier_to_nonradiative_capture_eV": 0.01, "emission_peak_if_radiative_eV": null, "emission_width_at_300_K_eV": null}}, "ground_state": {"method": "r²SCAN", "program": "our DFT code", "energy_above_hull_meV_per_atom": 0, "magnetic_order": "none"}, "notes_on_the_results": {"notes": ["Charges from +3 to −3 were calculated, in a supercell of 48 atoms whose images lie 10.3 Å apart. There, at one mean-value k-point, away from Γ, VASP relaxed 29 defect structures with PBEsol, and then, with r²SCAN, the best at each charge that the defect held. A relaxation stops, often at its first step in the second functional, once it is predicted to gain under 4 meV more in the first or 8 meV in the second, and that gain is counted. One that runs out of steps may have up to 50 meV left. The size correction (after Kumagai and Oba) uses a static permittivity of 10 to 22 by axis. Of two sites it is on the one that is lowest at a charge of +3, by 0.74 eV in PBEsol. Its other charges were started only there, and on another site its levels may differ.", "Aligned by the mean electrostatic potential, HSE06's valence-band top lies 0.42 eV below r²SCAN's, and its conduction-band bottom 0.10 eV above r²SCAN's, whose gap is 0.75 eV with the supercell's settings. These values leave out spin–orbit coupling, which narrows the ground state's gap by 0.04 eV. Unless it is said below, a deep level stays put while those edges move, so its depth changes by that edge's shift.", "At the level (+3/+2) the electron is localised on a pair of Hf that were 3.53 Å apart. Its energy is taken from the orbital that it fills, in the distorted cell with that orbital empty, since r²SCAN would spread it out, and moves with the conduction-band bottom from r²SCAN to HSE06. The level (+2/+1) isn't settled, since if the localised electron comes out too deep, it comes out too near the conduction band. The crossing (+3/+1) doesn't depend on that, and lies 0.66 eV above the valence-band top. The level (+1/0) isn't given: a further electron may well be held like the one before it, but this method can't show how deeply. It isn't known whether the defect can turn negative.", "At a charge of +3, it has 4 Se at 2.48 to 2.55 Å and 1 Cu at 2.92 Å, where Cu had 4 Se at 2.41 to 2.49 Å, 1 Cu at 2.62 Å and 2 Hf at 2.92 Å (of which 2 Hf are now 3.53 Å away), and lies 0.6 Å off the site. At a charge of +1, with two unpaired electrons and 86% of the atoms' spin on three Hf, it has 4 Se at 2.53 to 2.64 Å, 1 Cu at 2.83 Å and 2 Hf at 3.11 Å, where Cu had 4 Se at 2.41 to 2.49 Å, 1 Cu at 2.62 Å and 2 Hf at 2.92 Å, and lies 0.3 Å off the site. At a charge of +2 the defect has the localised electron. It is shared by two Hf, which close from 3.53 to 3.24 Å and hold 34% and 27% of its orbital.", "At a charge of +2 the defect can capture a hole from the valence-band top, which frees 0.50 eV. The atoms then move, by 4.0 amu^½ Å in mass-weighted distance, and give 0.36 eV to phonons, so the emission peaks at 0.14 eV. Of that relaxation, 0.11 eV is the correction for the cell's size, mostly for the ions' polarisation beyond it. The motion and its forces are only those within the cell. By the forces that set off that motion, the phonons' mean energy is 16 meV, and so the Huang–Rhys factor is 22. That makes the band 0.18 eV wide at half its height in the cold, and 0.33 eV at 300 K. The two states' parabolas cross 0.01 eV up, which is the classical barrier to capture without light. Any error in HSE06's gap passes into these energies. Stiff modes rule the phonons' mean energy, so the Huang–Rhys factor is a lower bound. By these energies so much of what the capture frees goes to phonons that it would hardly give light, so its peak and width are only for information. In our tests in GaN, this method's emission peaks were 0.15 to 0.9 eV too low.", "These further numbers aren't settled. By r²SCAN's own states, at +3, +2, +1, 0, −1, −2 and −3, without the trapped one, (+1/0) lies 0.02 eV inside the conduction band.", "These numbers aren't settled, and are only for information. With the Fermi level at the valence-band top, the formation energy came out at 4.01 eV or less at a charge of 0. A bound isn't a run's energy, but that of the next charge with a weakly bound carrier added. Counted from the valence-band top, the runs put the level (+2/+1) at 0.81 eV.", "With the Fermi level at the valence-band top, the formation energy is 5.66 eV at a charge of −1, 7.67 eV at −2 and 9.96 eV at −3. By these runs those charges are never stable, and in a larger cell the defect may not keep them.", "The charge +2 is stable by only 0.16 eV, which is within this method's error, so it may not be stable at all. Each charge's spin was chosen at a k-point that splits degenerate levels, and in PBEsol unless another came close there, so a higher one may be the true one. Only the nearest neighbours are listed, so longer bonds may be left out."], "on_the_method": {"known_error": "This sort of defect wasn't checked systematically, but donors' levels deeper than 0.1 eV were 0.4 eV from measured ones on average, and anion vacancies' 0.6 eV; formation energies were 0.5 eV off for Schottky and Frenkel pairs, nearly all in halides, and a like calculation of neutral oxygen vacancies was 0.8 eV off."}}, "run_times": {"this_property": ["Our DFT code, r²SCAN single point (12 atoms, 36 k-points): 31 s on 4 vCPUs (Intel Xeon).", "Our DFT code, HSE06 single point with band energies (12 atoms, 64 k-points, bands at 3 k-points): 5.1 min on 16 vCPUs (Intel Xeon).", "Our DFT code, r²SCAN single point with band energies (12 atoms, 100 k-points, bands at 4 k-points): 23 s on 4 vCPUs (Intel Xeon).", "Our DFT code, r²SCAN DFPT Γ-point phonons, permittivity and Born charges with their ground state (12 atoms, 135 k-points, 600-point k-mesh for the density and further k-points of its own for the field's response): 11 min on 16 vCPUs (Intel Xeon).", "pydefect, finite-size charge corrections, 40 runs: 1 to 3 s each on 4 vCPUs (AMD EPYC), summing to 82 s.", "Its runs, timed or not, include those on the perfect crystal, and any on an element, but not those behind its hull of competing phases."]}}